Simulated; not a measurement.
{"material": "amorphous SiO₂/largely crystalline HfO₂ with an oxide layer of Bi", "family": "dipole layers between amorphous silica and largely crystalline hafnia", "design": {"dopant": "Bi", "codopant": null, "share": 50}, "added_cations_1e14_per_cm2": {"Bi": 7.26}, "method": "Learned potentials made this structure. NEP89 quenched the two films, and PET-MAD relaxed them, and then, with every mass set to 25 u, melted the middle of the stack at 5000 K, held it at 3200 K for 4.5 ps, cooled it to 1400 K in 9 ps and then to 100 K, and relaxed it. r²SCAN at 500 eV (PAW, Γ point, dipole correction) then relaxed it for up to 12 steps, towards 0.12 eV/Å. Atoms tagged 0 stayed where the potentials put them, and those tagged 2 moved as one body. The undoped stacks' and crystalline oxides' values were calculated beforehand in the DFT code, with the same PAW files. A threshold shift is the vacuum step of a blank, which is the same stack with a layer of HfO₂, less this stack's.", "check_against_measurements": "This method missed its check: for six elements, differences between mean shifts were 0.32 V off, where 0.25 was allowed and predicting no change gives 0.44. That supports a large change's direction, and not its size. The other quantities are unchecked. No measured shift was compared for Bi.", "limits": "There is no silicon channel, gate metal or fixed charge, and the layer was put at the interface by hand. The potentials have no explicit long-range electrostatics. PET-MAD's energies favour large dipoles more than r²SCAN's do, so it probably exaggerates differences between layers. The slab's free faces can set its gap. The melt's height is fixed by an assumed volume for each oxide, which the added thickness mostly repeats.", "note": "This is one small glass. Its step scatters from glass to glass by 0.6 to 1.2 V, depending on the layer, so only the mean of many is a prediction. A state's shares are as the DFT code divides it among the atoms, and another division would give other shares.", "zero_of_the_shifts": "The blank only adds HfO₂ to HfO₂, which should shift nothing, yet its vacuum step lies 0.26 ± 0.05 V from that of the stack with no layer, for an unknown cause. So the zero of these shifts is unsure by about that much, and those from the blank were mostly more negative than the measured ones.", "threshold_shift_of_all_cells_V": {"mean": -0.673, "standard_error": 0.064, "cells": 128, "mean_from_the_stack_with_no_layer": -0.408}, "r2SCAN": {"vacuum_step_hafnia_less_silica_eV": -0.939, "slab_gap_eV": 3.217, "highest_filled_state_shares": {"Si": 0.02, "O": 0.8, "Hf": 0.01, "Bi": 0.17}, "lowest_empty_state_shares": {"Si": 0.0, "O": 0.45, "Hf": 0.15, "Bi": 0.4}, "threshold_shift_V": -0.479, "largest_force_left_eV_per_angstrom": 0.078, "dopants": {"Bi": {"effective_coordination_number": 4.33, "oxygen_bond_angstrom": 2.246, "share_of_its_oxygens_on_Si": 0.27, "share_of_its_oxygens_on_Hf": 0.77}}, "Si_O_Si_bridges": 44, "oxygens_on_one_Si": 8, "O_O_bonds": 0}, "structure_from_the_learned_potentials": {"cell_angstrom": [10.5, 10.5, 30.0], "elements": "Si O O Si Si Si Si O O Si Si O Si O O O O O O Si O O Si O O O O Si O Si O Si O O O O O O Si O O O Si O Si O Si Si O Si O Si Si O O Si O O O O O O O Si O Si O O O O O O O O O Hf Hf Hf O O O Hf O Hf O Hf O Hf Hf Hf O O O Hf O O Hf Hf O O Hf Hf O O O Hf O O Hf O O Hf O O O O O Hf Hf O O Hf O O Hf O O Hf Hf O O O O O O O O O O O Hf O O O O O Bi O Bi O O O Bi Bi O O Bi Bi Bi O O O O Bi", "tags": "00011000001101010111011001100101111101110100111110001101111001001010101012121222221222212211211211212121112211121121212211221222211121121121112211111111111111111111", "positions_angstrom": [[0.76, 0.581, 6.175], [4.452, 4.374, 8.341], [8.65, 3.185, 7.064], [3.826, 2.894, 13.664], [9.844, 5.002, 10.771], [4.683, 7.5, 6.874], [5.706, 1.906, 6.267], [0.191, 9.733, 6.882], [2.17, 0.05, 5.522], [8.631, 1.666, 6.475], [7.204, 6.673, 10.942], [3.463, 5.75, 10.283], [9.533, 9.768, 8.024], [4.192, 9.809, 19.109], [4.379, 6.017, 6.261], [0.665, 5.762, 11.409], [1.183, 1.844, 7.1], [1.243, 1.307, 10.676], [8.705, 6.114, 11.041], [8.722, 2.506, 11.924], [5.341, 3.475, 6.003], [5.57, 10.053, 9.748], [6.541, 4.229, 12.582], [3.704, 10.429, 7.777], [3.813, 7.754, 8.23], [2.849, 10.136, 11.796], [2.079, 7.665, 12.682], [9.352, 4.511, 7.668], [2.787, 3.875, 6.364], [0.774, 6.603, 12.849], [4.206, 8.718, 5.884], [8.473, 3.32, 14.634], [10.202, 9.951, 9.484], [7.561, 4.438, 13.847], [9.774, 3.709, 11.73], [5.81, 10.265, 12.472], [7.197, 1.58, 5.724], [4.42, 8.222, 11.428], [3.027, 4.68, 9.104], [6.994, 8.238, 11.354], [8.646, 0.603, 7.717], [6.303, 5.666, 11.857], [1.56, 3.396, 7.311], [2.054, 3.38, 8.857], [2.87, 7.0, 9.28], [5.134, 3.673, 13.095], [2.821, 8.559, 11.54], [2.775, 1.136, 11.181], [2.125, 8.134, 10.135], [7.62, 7.162, 8.023], [9.89, 1.242, 5.482], [4.726, 0.668, 8.807], [5.696, 9.277, 11.219], [3.176, 2.072, 12.433], [8.622, 8.436, 8.02], [10.434, 0.333, 10.825], [6.883, 6.663, 9.371], [3.815, 1.408, 9.956], [4.227, 2.017, 14.993], [9.582, 4.357, 9.264], [0.354, 4.46, 7.032], [0.135, 9.919, 12.123], [4.675, 0.869, 5.548], [4.265, 4.461, 6.716], [9.08, 1.244, 11.01], [3.661, 10.243, 6.152], [2.09, 5.884, 8.388], [8.454, 5.859, 7.439], [1.199, 5.814, 14.201], [5.608, 1.663, 7.884], [7.235, 3.11, 11.617], [6.298, 7.531, 7.136], [8.037, 5.075, 19.918], [6.469, 1.556, 24.516], [10.233, 6.891, 18.852], [5.031, 1.554, 22.99], [5.702, 0.782, 19.241], [10.287, 5.05, 22.986], [6.144, 10.303, 22.703], [8.914, 5.049, 24.454], [3.618, 6.81, 22.511], [10.281, 1.554, 22.987], [9.393, 3.269, 18.67], [5.029, 8.556, 22.996], [3.616, 10.308, 22.508], [7.617, 10.303, 24.088], [8.876, 3.294, 22.503], [8.506, 9.322, 20.245], [7.619, 6.802, 24.088], [7.62, 3.299, 24.086], [0.203, 4.854, 20.719], [9.414, 6.714, 16.545], [3.658, 8.56, 24.468], [2.912, 5.318, 18.021], [1.649, 8.993, 18.115], [8.869, 6.804, 22.504], [10.369, 8.346, 17.224], [0.738, 3.153, 19.579], [1.217, 8.555, 24.515], [9.06, 9.396, 18.292], [2.367, 6.804, 24.093], [8.263, 3.08, 20.362], [6.152, 3.303, 22.695], [1.734, 1.518, 18.644], [7.557, 2.578, 15.737], [4.479, 3.435, 20.163], [0.903, 3.302, 22.695], [6.475, 5.05, 24.516], [9.315, 5.336, 18.018], [10.186, 9.348, 15.523], [5.3, 5.134, 20.888], [2.368, 3.302, 24.089], [6.475, 2.859, 19.531], [6.404, 0.657, 17.412], [0.896, 6.804, 22.702], [7.139, 7.935, 20.14], [0.894, 10.305, 22.702], [1.231, 4.091, 15.528], [2.364, 10.305, 24.092], [8.91, 8.554, 24.459], [7.276, 5.465, 17.58], [3.74, 8.432, 17.445], [3.66, 1.555, 24.464], [3.625, 3.301, 22.507], [6.371, 6.178, 19.451], [6.144, 6.805, 22.705], [1.223, 5.052, 24.515], [10.281, 8.555, 22.988], [5.036, 5.052, 22.992], [9.724, 4.011, 15.353], [4.752, 8.192, 15.407], [10.354, 8.647, 20.875], [8.866, 10.305, 22.501], [2.781, 6.715, 16.436], [7.565, 0.579, 20.088], [6.47, 8.553, 24.518], [5.604, 7.519, 17.856], [10.174, 1.949, 20.767], [1.217, 1.558, 24.517], [3.17, 7.044, 18.98], [2.91, 1.645, 16.812], [3.48, 10.271, 16.521], [3.663, 5.053, 24.46], [8.91, 1.549, 24.461], [3.145, 3.828, 16.654], [1.317, 2.152, 15.754], [5.281, 10.251, 14.637], [4.338, 2.159, 18.327], [6.708, 7.046, 16.085], [4.706, 1.567, 20.892], [0.876, 4.634, 17.635], [2.8, 4.043, 14.111], [2.194, 10.246, 19.817], [8.313, 0.639, 16.624], [4.854, 4.856, 18.492], [5.335, 5.455, 15.553], [5.634, 3.629, 16.81], [1.174, 6.834, 20.394], [3.612, 6.331, 14.473], [8.842, 2.15, 13.523], [7.319, 9.89, 15.232], [9.89, 7.334, 13.16], [2.6, 4.088, 19.697], [9.232, 9.242, 13.572]]}, "structure_after_r2SCAN": {"cell_angstrom": [10.5, 10.5, 30.0], "elements": "Si O O Si Si Si Si O O Si Si O Si O O O O O O Si O O Si O O O O Si O Si O Si O O O O O O Si O O O Si O Si O Si Si O Si O Si Si O O Si O O O O O O O Si O Si O O O O O O O O O Hf Hf Hf O O O Hf O Hf O Hf O Hf Hf Hf O O O Hf O O Hf Hf O O Hf Hf O O O Hf O O Hf O O Hf O O O O O Hf Hf O O Hf O O Hf O O Hf Hf O O O O O O O O O O O Hf O O O O O Bi O Bi O O O Bi Bi O O Bi Bi Bi O O O O Bi", "tags": "00011000001101010111011001100101111101110100111110001101111001001010101012121222221222212211211211212121112211121121212211221222211121121121112211111111111111111111", "positions_angstrom": [[0.76, 0.581, 6.175], [4.452, 4.374, 8.341], [8.65, 3.185, 7.064], [3.608, 3.003, 13.397], [9.774, 5.054, 10.736], [4.683, 7.5, 6.874], [5.706, 1.906, 6.267], [0.191, 9.733, 6.882], [2.17, 0.05, 5.522], [8.631, 1.666, 6.475], [7.08, 6.669, 10.928], [3.389, 5.766, 10.276], [9.533, 9.768, 8.024], [3.919, 9.828, 18.762], [4.379, 6.017, 6.261], [0.525, 5.981, 11.229], [1.183, 1.844, 7.1], [1.178, 1.357, 10.36], [8.529, 6.01, 11.089], [8.718, 2.623, 11.852], [5.341, 3.475, 6.003], [5.52, 10.043, 9.739], [6.406, 4.246, 12.444], [3.704, 10.429, 7.777], [3.813, 7.754, 8.23], [2.793, 10.252, 11.602], [1.845, 7.875, 12.561], [9.352, 4.511, 7.668], [2.787, 3.875, 6.364], [0.533, 6.826, 12.665], [4.206, 8.718, 5.884], [8.252, 3.371, 14.566], [10.12, 9.918, 9.509], [7.353, 4.481, 13.759], [9.836, 3.782, 11.73], [5.728, 10.293, 12.435], [7.197, 1.58, 5.724], [4.282, 8.264, 11.42], [3.017, 4.691, 9.081], [6.868, 8.224, 11.356], [8.646, 0.603, 7.717], [6.094, 5.694, 11.778], [1.56, 3.396, 7.311], [2.054, 3.38, 8.857], [2.829, 7.007, 9.244], [5.023, 3.558, 12.833], [2.693, 8.675, 11.428], [2.666, 1.235, 10.971], [2.055, 8.176, 10.021], [7.62, 7.162, 8.023], [9.89, 1.242, 5.482], [4.726, 0.668, 8.807], [5.592, 9.284, 11.216], [2.875, 2.238, 12.196], [8.622, 8.436, 8.02], [10.392, 0.439, 10.734], [6.852, 6.672, 9.347], [3.825, 1.502, 9.873], [3.912, 2.106, 14.722], [9.582, 4.357, 9.264], [0.354, 4.46, 7.032], [0.171, 10.174, 12.101], [4.675, 0.869, 5.548], [4.265, 4.461, 6.716], [9.049, 1.365, 10.921], [3.661, 10.243, 6.152], [2.101, 5.884, 8.322], [8.454, 5.859, 7.439], [0.876, 5.915, 13.953], [5.608, 1.663, 7.884], [7.254, 3.239, 11.48], [6.298, 7.531, 7.136], [7.717, 5.1, 19.443], [6.115, 1.558, 24.059], [9.923, 6.836, 18.371], [4.677, 1.557, 22.533], [5.392, 0.82, 18.799], [9.932, 5.052, 22.529], [5.789, 10.306, 22.246], [8.56, 5.051, 23.997], [3.263, 6.812, 22.054], [9.927, 1.556, 22.53], [9.106, 3.289, 18.228], [4.674, 8.558, 22.539], [3.261, 10.31, 22.05], [7.262, 10.305, 23.631], [8.521, 3.297, 22.046], [8.148, 9.356, 19.901], [7.265, 6.804, 23.631], [7.266, 3.302, 23.629], [-0.163, 4.86, 20.314], [9.041, 6.854, 16.09], [3.304, 8.562, 24.011], [2.635, 5.404, 17.678], [1.366, 8.969, 17.821], [8.515, 6.807, 22.046], [10.092, 8.374, 16.884], [0.433, 3.19, 19.161], [0.863, 8.557, 24.058], [8.758, 9.376, 17.954], [2.012, 6.807, 23.635], [7.962, 3.136, 19.905], [5.798, 3.305, 22.238], [1.427, 1.56, 18.228], [7.299, 2.533, 15.542], [4.17, 3.45, 19.731], [0.548, 3.304, 22.238], [6.121, 5.053, 24.059], [9.015, 5.304, 17.424], [9.995, 9.547, 15.285], [4.993, 5.149, 20.445], [2.014, 3.304, 23.632], [6.166, 2.871, 19.084], [6.03, 0.505, 16.952], [0.541, 6.806, 22.245], [6.784, 7.991, 19.772], [0.539, 10.308, 22.244], [1.019, 4.193, 15.2], [2.01, 10.308, 23.635], [8.556, 8.556, 24.001], [6.968, 5.44, 17.091], [3.527, 8.462, 17.1], [3.305, 1.557, 24.007], [3.27, 3.303, 22.05], [6.072, 6.212, 19.029], [5.79, 6.807, 22.247], [0.868, 5.054, 24.058], [9.926, 8.557, 22.531], [4.681, 5.054, 22.534], [9.393, 4.155, 15.397], [4.535, 8.32, 15.095], [10.01, 8.63, 20.424], [8.512, 10.307, 22.044], [2.557, 6.788, 16.079], [7.274, 0.627, 19.594], [6.116, 8.556, 24.061], [5.425, 7.565, 17.443], [9.854, 1.96, 20.319], [0.863, 1.56, 24.06], [3.027, 7.099, 18.623], [2.591, 1.693, 16.414], [3.142, 10.312, 16.204], [3.309, 5.055, 24.003], [8.555, 1.551, 24.004], [2.822, 3.912, 16.299], [1.04, 2.261, 15.289], [5.189, 10.36, 14.595], [4.044, 2.187, 17.891], [6.528, 7.108, 15.641], [4.356, 1.57, 20.437], [0.629, 4.704, 17.282], [2.649, 4.235, 13.783], [1.931, 10.302, 19.446], [8.083, 0.581, 16.462], [4.568, 4.888, 18.069], [5.06, 5.532, 15.122], [5.344, 3.728, 16.369], [0.808, 6.84, 19.955], [3.411, 6.44, 14.108], [8.772, 2.268, 13.452], [7.236, 9.711, 15.065], [9.662, 7.591, 12.92], [2.296, 4.125, 19.312], [9.068, 9.525, 13.35]]}, "run_times": ["melt and quench of 2 cells with the learned potential PET-MAD, 64 runs (164 atoms): 2,056 to 6,137 s each on 4 vCPUs (AMD EPYC, Intel Xeon).", "r²SCAN relaxation, 128 runs (164 atoms): 102 to 1,683 s each on 16 vCPUs (AMD EPYC, Intel Xeon).", "HSE06 single point, 4 runs (164 atoms): 392 to 1,036 s each on 16 vCPUs (AMD EPYC, Intel Xeon)."]}